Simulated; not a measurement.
{"formula": "Mg8Sn4Bi", "space_group": "Pm-3m", "property": "plasma frequency and Fermi velocity", "method": {"name": "r²SCAN", "program": "The DFT code and BoltzTraP2 26.3.1", "known_error": "In our tests on 28 metals, its plasma frequencies missed the measured ones by 13% in the median and were mostly too high, most of all in the magnets Fe and FeSn, at 1.7 and 2.6 times the measured."}, "notes": ["BoltzTraP2 interpolated the bands from 408 irreducible k-points. The sums over the Fermi surface are at 300 K, without spin–orbit coupling. The plasma frequency is Drude's, unscreened. All electrons are taken to have one mean free path λ, which isn't calculated. Correlations that make electrons heavier are left out.", "The remaining notes are on the crystal's structure and ground state.", "r²SCAN puts grey tin, the reference for Sn, about 0.1 eV per atom too far below white tin, the metal (against the real difference in Mehl et al., arXiv:2010.07168). So a metal's formation energy can be about 0.1 eV too high for each Sn atom, as our fit to measured intermetallics also finds, with a wide scatter. That changes its energy above the hull only where elemental Sn is a competing phase."], "values": {"plasma_frequency_eV": 4.9, "rms_fermi_velocity_1e5_m_per_s": 9.79, "resistivity_times_mean_free_path_1e-16_ohm_m2": 21.7}, "structure": {"cell": {"a": 6.969}, "sites": [["Mg", "8g", 0.2434, 0.2434, 0.2434], ["Sn", "1a", 0, 0, 0], ["Sn", "3c", 0, 0.5, 0.5], ["Bi", "1b", 0.5, 0.5, 0.5]], "relaxed_in": "r²SCAN", "starting_structure": "a calculated one from the Alexandria database"}, "ground_state": {"method": "r²SCAN", "program": "dft", "energy_above_hull_meV_per_atom": 129, "magnetic_order": "none"}, "notes_on_the_results": {"notes": ["On their own k-mesh, these sums have 0.25 states per eV and atom at the Fermi level."]}, "run_times": {"this_property": ["r²SCAN single point with band energies, 2 runs (13 atoms, 128 k-points): 18 s (bands at 19 k-points) and 24 s (bands at 40 k-points) on 4 vCPUs (Intel Xeon).", "r²SCAN single point with band energies, 7 runs (13 atoms, 128 k-points): from 6 s (bands at 84 k-points) to 49 s (bands at 320 k-points) on 16 vCPUs, summing to 2.4 min.", "BoltzTraP2, band interpolation and Boltzmann transport, 5 runs (13 atoms, 5 bands): from 11 s (84 irreducible k-points) to 14 s (408 irreducible k-points) on 4 vCPUs (Intel Xeon), summing to 62 s.", "Together these used 46 vCPU-minutes."]}}